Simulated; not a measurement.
{"formula": "PtS2", "space_group": "P-3m1", "property": "relaxed structure and formation energy", "method": {"name": "r²SCAN+rVV10", "program": "dft", "known_error": "On layered crystals in our tests, it missed measured formation enthalpies by 0.08 eV per atom and volumes by 1.9% on average. Its competing phases and elements may have used any of our builds. Put on one zero, their energies agreed within 0.13 meV per atom in nine of ten, but about one magnetic run in fifty ended in another state."}, "notes": ["The values with spin–orbit coupling rest on a further run, with no atom moved. All the others leave it out.", "The hull is built from a list of measured and predicted phases of these elements, in the same method. Most of those were relaxed by a learned potential and then loosely by DFT, which in a few left the potential's cell as it was.", "In our tests the cohesive energies of 22 transition metals missed by 0.4 eV per atom on average, and a compound carries its elements' errors in proportion.", "The formation energy is relative to fcc Pt and orthorhombic S₈."], "caution": "Some of these results are doubtful; see the notes after them.", "values": {"formation_energy_eV_per_atom": -0.444, "energy_above_hull_meV_per_atom": 0, "cohesive_energy_eV_per_atom": 4.54, "band_gap_eV": 0.78, "gap_is_direct": false, "least_direct_gap_eV": 1.03, "density_g_per_cm3": 7.68, "volume_Å3_per_atom": 18.68, "magnetic_order": "none", "formation_energy_with_spin_orbit_eV_per_atom": -0.447, "band_gap_with_spin_orbit_eV": 0.83, "least_direct_gap_with_spin_orbit_eV": 1.08, "dimensions_of_bonding": 2, "is_polar": false, "nearest_neighbours_Å": {"Pt–S": 2.39}, "neighbours": {"Pt": "6 S at 2.39 Å [PtS₆ octahedron, angles 84 to 96°]", "S": "3 Pt at 2.39 Å"}, "shortest_distances_of_other_pairs_Å": {"Pt–Pt": 3.55}, "lowest_mixture_of_other_formulas": [{"formula": "PtS", "space_group": "P4_2/mmc", "share_of_atoms": 0.667, "formation_energy_eV_per_atom": -0.518, "structure_is_from": "the Materials Project"}, {"formula": "S", "share_of_atoms": 0.333}], "energy_above_that_mixture_meV_per_atom": -98}, "measured": ["Measured at an unlisted temperature: a = 3.537 Å and c = 5.019 Å (Zeitschrift für Physikalische Chemie, Abteilung B: Chemie der Elementarprozesse, Aufbau der Materie 2, 349, 1929; COD 1541044). Cells that old were often given in kX units, and so may be 0.2% too short. The relaxed volume is 3.0% larger. In the measured cell, the relaxed fractional coordinates put every atom within 0.06 Å of its measured place.", "The measured enthalpy of formation is −0.381 eV per atom, at 298 K, taken here to be of the form with space group P-3m1 (quoted by Shang et al., Physical Review Materials, 2019).", "The measured heat capacity is 21.97 J/(K·mol of atoms), at 298.15 K, from a thermochemical table (quoted by the CRC Handbook of Chemistry and Physics, 2000).", "The measured standard entropy is 24.9 J/(K·mol of atoms), at 298.15 K, from a thermochemical table (quoted by the CRC Handbook of Chemistry and Physics, 2000).", "A measured enthalpy of formation is usually for about 298 K, and from the elements in their standard states. It includes zero-point motion and the heat that the compound and its elements take up from 0 K, which a calculated formation energy leaves out.", "Measured: band gap 0.95 eV (layer-type structure).", "Measured: band gap 0.95 eV.", "Measured: band gap 0.7 eV (powder, quoted from Hulliger).", "Measured: cohesive energy 4.25 eV per atom (heats of formation).", "Measured: density 7.66 g/cm³ (298 K).", "Measured: density 7.66 g/cm³ (hexagonal, powder).", "Measured: density 7.85 g/cm³ (hexagonal, 298 K).", "Measured: formation enthalpy -26 kcal/mol (298 K).", "Measured: formation enthalpy -108.8 kJ/mol.", "Measured: volume 18.26 Å³/atom (diffraction)."], "structure": {"cell": {"a": 3.552, "c": 5.128}, "sites": [["Pt", "1a", 0, 0, 0], ["S", "2d", "1/3", "2/3", 0.2391]], "relaxed_in": "r²SCAN+rVV10", "before_relaxation": {"source": "a calculated one from the Open Quantum Materials Database", "space_group": "C2/m", "cell": {"a": 6.199, "b": 3.584, "c": 5.613, "beta": 92.4}, "sites": [["Pt", "2a", 0, 0, 0], ["S", "4i", 0.3251, 0, 0.7814]]}}, "notes_on_the_results": {"notes": ["DFT reaches this structure both by itself and after a learned potential has taken the relaxation's first steps. No distortion of lower symmetry was looked for, except any that an order of spins or orbitals brings, so the crystal may be unstable against one.", "The crystal's relaxation began in space group C2/m with 3 atoms in the primitive cell, and ended within 0.03 Å of the higher symmetry of space group P-3m1.", "Through its 6 S, Pt shares edges with 6 Pt.", "The strongest bonds, judged by their lengths, form layers, and the shortest contact between those is S–S at 3.37 Å.", "Learned potentials relaxed some other structures of this formula and put them higher, and DFT didn't calculate them. The nearest are in space groups P2_1/c and Pbca, and are estimated to lie about 70 and 100 meV per atom higher.", "The relaxed crystal is itself among the listed phases, one from the Materials Project, and the Materials Project or the COD lists a sample in its space group.", "No moments survive from a start with parallel spins.", "The band gap is indirect, from a point near k = (0, 0.17, 0.17) to a point near k = (0, 0.28, 0.29). At their nearest, the two edges' k-points lie 0.29 Å⁻¹ apart. The least direct gap lies at a point near k = (0, 0.26, 0.28). Here k is in the reciprocal axes of the conventional cell.", "At its size, the gap in r²SCAN+rVV10 is typically 20 to 40% too narrow, by our tests, and can be under half the real one."]}, "run_times": {"relaxation_and_ground_state": ["The learned potential PET-MAD, first guess at the structure, which DFT may not use (3 atoms): 17 s on 4 vCPUs (AMD EPYC).", "r²SCAN+rVV10 single point, 5 runs (3 atoms): from 4 s (240 k-points) to 7 s (672 k-points) on 4 vCPUs, summing to 29 s.", "r²SCAN+rVV10 relaxation, 5 runs (3 atoms): from 4 s (180 k-points, 2 steps) to 9 s (320 k-points, 6 steps) on 4 vCPUs, summing to 33 s.", "r²SCAN+rVV10 relaxation (3 atoms, 726 k-points, 6 steps): 7 s on 16 vCPUs (AMD EPYC).", "r²SCAN+rVV10 single point with band energies, 3 runs (3 atoms, 450 k-points): from 5 s (bands at 31 k-points) to 6 s (bands at 58 k-points) on 4 vCPUs, summing to 17 s.", "r²SCAN+rVV10+SOC single point with band energies (3 atoms, 240 k-points, bands at 12 k-points): 5 s on 4 vCPUs (Intel Xeon).", "Together these used 8.6 vCPU-minutes."]}}